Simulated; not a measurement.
{"reaction": "[Zr(OH)₄(H₂O)₂] + H₃PO₄ ⇌ [Zr(HPO₄)(OH)₂(H₂O)₃] + H₂O", "what": "Exchange of hydroxide, oxide or water for H₃PO₄, to give Zr(IV) with 1 × phosphate, at a net charge of 0", "ligand": {"name": "phosphate", "as_a_neutral_molecule": "H₃PO₄", "SMILES_without_its_movable_protons,_and_with_its_donors_numbered": "[O-:1]P([O-:2])([O-:3])=[O:4]"}, "about": "An equilibrium in water at 25 °C and infinite dilution, of the sort that decides what wet etches, cleans and polishes dissolve and keep in solution. A complex here has one central atom, and is given in its lowest form found, with whatever number of bound waters that has. Ions and ligands are crossed to fill series, so many of these species would really precipitate, polymerise or react further, or form too slowly to be seen, and none of that is considered.", "series": ["Exchange of hydroxide, oxide or water for H₃PO₄, to give M(IV) with 1 × phosphate, at a net charge of 0", "Exchange of hydroxide, oxide or water for L, with a charge of 0, to give Zr(IV) with 1 × L, at a net charge of 0", "Exchange of hydroxide, oxide or water for H₃PO₄, to give Zr(IV) with n × phosphate, at a net charge of 0", "Exchange of hydroxide, oxide or water for H₃PO₄, to give Zr(IV) with 1 × phosphate, at a net charge of q"], "method": {"solvent": "There are two models of the water, both inside a continuum. The fuller one gives each solute 12 explicit outer waters, beyond any that are bound to its centre. The other has no outer waters. The continuum has no hydrogen bonds, and hydrates small or highly charged ions too weakly, so without outer waters a reaction that neutralises charge is often too favourable by many powers of ten.", "structures": "The learned potential OrbMol-v2, with a cheap continuum and corrections from DFT, searched the number of bound waters, the donors, the protons' places, the shape and the conformation. The lowest forms were then relaxed in B3LYP-D4 by PySCF, in C-PCM water with SMD's radii, with def2-SVP on H to F, def2-TZVP on heavier atoms (less the main groups' f functions), and diffuse functions on N, chalcogens and halogens. They were ranked by their free energy in ωB97M-V, the main method, less 8 kJ/mol for each bound water, which is our estimate of its gain from outer waters. The lowest was given outer waters, as were any close second and any likely form with one or two more bound waters, which may last only among outer ones. The lowest of those was then taken, by that method and the potential's vibrations, or by DFT's own where those were in doubt. It's used in every method. The model with no outer waters uses the form from which that cluster was begun, which needn't be its own lowest. Except under its clusters, a species is described below as it is with no outer waters.", "outer_waters": "The learned potential searched about 250 arrangements of the outer waters on that form, and B3LYP-D4 relaxed the whole of the likeliest cluster in which the solute keeps its protons and ligands. Its vibrations are from one-sided differences of DFT's forces, less the potential's estimate of their anharmonic error. A solute X has the chemical potential of X(H₂O)₁₂, less that of (H₂O)₁₂ at a twelfth of the liquid's concentration. One minimum so stands for the liquid's many arrangements. Bound waters may come off as it relaxes, which leaves more than 12 outer ones, and those further ones are subtracted at water's own chemical potential. The solute's conformation isn't searched again among the waters, so it may keep an inner hydrogen bond that they would really open. A free ligand, or an ion with only water's ligands, usually has the mean of two or three independent searches. Any CCSD(T) value with outer waters is ωB97M-V's, plus what CCSD(T) changes in the reaction without them, in which each proton is for this counted as H₃O⁺ less H₂O. There is none if a species has another form among the waters.", "free_energies": "All methods share the terms for nuclear motion: a rigid rotor with B3LYP-D4's unscaled harmonic vibrations, from differences of its forces, with Grimme's free-rotor entropy for modes under about 100 cm⁻¹. Small imaginary wavenumbers, which waters' nearly free turns often give, count as real. The terms include the spin's multiplicity and the symmetry number, which for a complex and its clusters is that of its donors on the nearest ideal polyhedron, halved if it's chiral and its ligand isn't. A linear complex has the whole molecule's, if that is larger. Other forms, conformers and orbital degeneracy aren't counted. Solutes are at 1 mol/L, and water is the pure liquid.", "stand_ins": "So it searched again, with a closed-shell element standing in for the centre, for the outer waters of [Zr(OH)₄(H₂O)₂], and for the outer waters of [Zr(HPO₄)(OH)₂(H₂O)₃]. DFT relaxed both results with the real element, and the second was taken if it was clearly lower or a new form.", "energies": "Final energies are single points by PySCF, in the def2-TZVPD basis with density fitting, in SMD's continuum of water at 25 °C, with SMD18's radii for Br and I and at least 2 Å for each metal. Elements past Kr have def2's scalar-relativistic core potentials, and there is no other relativity, no spin–orbit coupling and no counterpoise correction. The second continuum is C-PCM, with 1.2 times the van der Waals radii (1.32 Å for H, and at least 2.4 Å for metals) and no surface tensions. The values in a vacuum are on the same structures. There most ions with two or more negative charges don't bind their last electrons, which only the basis holds in. CCSD(T) is a composite estimate of its basis limit in a vacuum, with ωB97M-V's solvation energy added: Hartree–Fock in quadruple zeta, MP2's correlation extrapolated from triple and quadruple zeta (both by PySCF), and Psi4's DLPNO-CCSD(T) less its local MP2 in triple zeta, with its normal cut-offs, but for a tight one on pairs and looser ones on triples. The bases are jun-cc-pV(n+d)Z for H, B to F and Al to Cl, cc-pwCVnZ for the d block, and aug-cc-pwCVnZ less its highest diffuse shell for the heavier p block, with core potentials from Cu on. The d block's outer cores and the heavier p block's d shells are correlated, and other cores are frozen. On 14 small reactions of ours, the local approximation was 0.014 eV (0.6% of their mean size) from canonical CCSD(T) on average, and at most 0.04 eV (3%), and bound every complex a little too weakly. ", "water": "With outer waters, a water molecule's chemical potential is the step from (H₂O)₁₂ to (H₂O)₁₃, by the means of about 16 searches of each. Without them, it's that of one molecule in the continuum, at 55.34 mol/L.", "properties": "Charges, spins and Wiberg's bond orders are of ωB97M-V's orbitals in SMD, in intrinsic atomic orbitals that are built on the free atoms' Hartree–Fock orbitals. The frontier levels are that calculation's too, where the lowest empty one is often a diffuse state, and the dipole is about the centre of mass.", "tests": "Of 464 species that were searched again with twice the starts, 13 came out over 14 kJ/mol lower with outer waters, which is 2.5 powers of ten in a constant, and 13 as much higher. The largest fall was 25 kJ/mol. Of 925 searches of outer waters on ions that had several, 1 ended over 25 kJ/mol above their middle one, or the lower of two. Such a stray is left out, but wouldn't be noticed in a complex with a ligand, which nearly always has only one. In 189 reactions with no outer waters, ωB97M-V/def2-QZVPPD was 2.9 kJ/mol from the main method on average (4.2% of their free energies' mean size). In 189 reactions with no outer waters, ωB97M-V by Psi4 was 0.9 kJ/mol from the main method on average (1.3% of their free energies' mean size).", "runs": "The runs below include those on rival forms, whose warnings needn't apply to the forms that are used."}, "results": [{"model": "with 12 outer waters", "equation": "[Zr(OH)₄(H₂O)₂] + H₃PO₄ ⇌ [Zr(HPO₄)(OH)₂(H₂O)₃] + H₂O", "known_error": "We found too few measured constants of this sort to check it. As a rough guide, this is the check of our binding constants. Against 553 binding constants that were measured, or follow from measured constants, ωB97M-V's values with 12 outer waters were 2.5 powers of ten off on average (50% of their mean size), with a mean error of +1.8.", "scatter": "Independent searches of one solute's outer waters scatter by about 6 kJ/mol, which here is a standard deviation of about 1.3 in the value.", "log₁₀ K of exchange": {"ωB97M-V": 9.4, "PBE0-D3(BJ)": 7.7, "r²SCAN-D4": 6.8, "CCSD(T)": 10.4}, "agreement": "The 4 methods agree in sign, and span 3.6, or 38% of ωB97M-V's value. They share the structures and the model of the water, whose errors aren't in that spread."}, {"model": "with no outer waters", "equation": "[Zr(OH)₄(H₂O)₂] + H₃PO₄ ⇌ [Zr(HPO₄)(OH)₂(H₂O)₃] + H₂O", "known_error": "We found too few measured constants of this sort to check it. As a rough guide, this is the check of our binding constants. Against 553 binding constants that were measured, or follow from measured constants, ωB97M-V's values with no outer waters were 9.3 powers of ten off on average (185% of their mean size), with a mean error of +9.3.", "log₁₀ K of exchange": {"ωB97M-V": 10.8, "PBE0-D3(BJ)": 10.4, "r²SCAN-D4": 10.6, "LC-ωPBE-D3(BJ)": 11.2, "CCSD(T)": 11.8}, "agreement": "The 5 methods agree in sign, and span 1.4, or 13% of ωB97M-V's value. They share the structures and the model of the water, whose errors aren't in that spread.", "in_another_continuum": {"ωB97M-V in C-PCM": 8.4}}], "free_energy's_parts_kJ_per_mol": {"ωB97M-V energy in a vacuum": 5.8, "ωB97M-V SMD solvation": -104.8, "B3LYP-D4 nuclear motion, with spin and symmetry": 37.5, "total with no outer waters": -61.5, "ωB97M-V change to the model with outer waters": 7.7, "total with 12 outer waters": -53.8}, "species": [{"species": "[Zr(OH)₄(H₂O)₂]", "spin": "singlet", "coordination_number": 6, "shape": "distorted octahedral", "opposite_each_other": ["H₂O and OH", "H₂O and OH", "OH and OH"], "bonds_to_the_centre": [{"donor": "OH", "B3LYP-D4_lengths_Å": [2.015, 2.015, 2.033, 2.061], "ωB97M-V_bond_orders": [0.83, 0.83, 0.79, 0.7]}, {"donor": "H₂O", "B3LYP-D4_lengths_Å": [2.362, 2.386], "ωB97M-V_bond_orders": [0.27, 0.25]}], "ωB97M-V_charges_e": {"Zr": 1.71, "H₂O, on average": 0.15, "OH, on average": -0.51}, "most_positive_proton": {"on": "O", "ωB97M-V_charge_e": 0.434, "B3LYP-D4_bond_length_Å": 0.97}, "ωB97M-V_levels_eV": {"highest filled": -10.62, "lowest empty": 0.563}, "ωB97M-V_dipole_D": 12.21, "ωB97M-V_SMD_solvation_energy_kJ_per_mol": -176.8, "CCSD_T1_diagnostic": 0.0161, "B3LYP-D4_zero_point_energy_kJ_per_mol": 250.1, "symmetry_number": 2, "searched": {"relaxations by the learned potential": 264, "constitutions ranked by DFT": 14, "forms that DFT began to relax": 6}, "other_forms": [{"form": "[Zr(OH)₄(H₂O)]", "spin": "singlet", "shape": "trigonal bipyramidal", "donors": {"OH": 4, "H₂O": 1}, "free_energy_above_it_with_no_outer_waters_kJ_per_mol": {"ωB97M-V": 7.4, "PBE0-D3(BJ)": 0.7, "r²SCAN-D4": 7.3, "LC-ωPBE-D3(BJ)": 3.1}}, {"form": "[Zr(OH)₄(H₂O)₃]", "spin": "singlet", "shape": "capped octahedral", "donors": {"H₂O": 3, "OH": 4}, "free_energy_above_it_with_no_outer_waters_kJ_per_mol": {"ωB97M-V": 27.1, "PBE0-D3(BJ)": 32.0, "r²SCAN-D4": 24.3, "LC-ωPBE-D3(BJ)": 34.2}}], "its_clusters_with_outer_waters": [{"hydrogen_bonds_given_to_the_outer_waters": 7, "hydrogen_bonds_taken_from_them": 5, "ωB97M-V_charge_on_them_e": 0.01, "B3LYP-D4_bonds_to_the_centre_Å": {"OH": [2.018, 2.043, 2.054, 2.1], "H₂O": [2.294, 2.315]}, "ωB97M-V_chemical_potential_less_that_with_no_outer_waters_kJ_per_mol": -18.4}, {"hydrogen_bonds_given_to_the_outer_waters": 7, "hydrogen_bonds_taken_from_them": 4, "ωB97M-V_charge_on_them_e": 0.1, "B3LYP-D4_bonds_to_the_centre_Å": {"OH": [2.018, 2.028, 2.04, 2.074], "H₂O": [2.307, 2.366]}, "ωB97M-V_chemical_potential_less_that_with_no_outer_waters_kJ_per_mol": -4.7}, {"hydrogen_bonds_given_to_the_outer_waters": 8, "hydrogen_bonds_taken_from_them": 7, "ωB97M-V_charge_on_them_e": -0.05, "B3LYP-D4_bonds_to_the_centre_Å": {"OH": [2.003, 2.031, 2.077, 2.115], "H₂O": [2.304, 2.339]}, "ωB97M-V_chemical_potential_less_that_with_no_outer_waters_kJ_per_mol": -9.5}]}, {"species": "H₃PO₄", "spin": "singlet", "the_ligands'_movable_protons_are_on": {"phosphoryl O": 3}, "most_positive_proton": {"on": "O", "ωB97M-V_charge_e": 0.447, "B3LYP-D4_bond_length_Å": 0.974}, "ωB97M-V_most_negative_donor's_charge_e": -1.07, "ωB97M-V_levels_eV": {"highest filled": -11.411, "lowest empty": 0.732}, "ωB97M-V_dipole_D": 5.22, "ωB97M-V_SMD_solvation_energy_kJ_per_mol": -77.8, "CCSD_T1_diagnostic": 0.0125, "B3LYP-D4_zero_point_energy_kJ_per_mol": 125.3, "symmetry_number": 1, "searched": {"relaxations by the learned potential": 176, "constitutions ranked by DFT": 1, "forms that DFT began to relax": 5}, "its_clusters_with_outer_waters": [{"hydrogen_bonds_given_to_the_outer_waters": 3, "hydrogen_bonds_taken_from_them": 3, "ωB97M-V_charge_on_them_e": 0.23, "ωB97M-V_chemical_potential_less_that_with_no_outer_waters_kJ_per_mol": -22.8}, {"hydrogen_bonds_given_to_the_outer_waters": 3, "hydrogen_bonds_taken_from_them": 5, "ωB97M-V_charge_on_them_e": 0.2, "ωB97M-V_chemical_potential_less_that_with_no_outer_waters_kJ_per_mol": -31.6}, {"hydrogen_bonds_given_to_the_outer_waters": 3, "hydrogen_bonds_taken_from_them": 4, "ωB97M-V_charge_on_them_e": 0.23, "ωB97M-V_chemical_potential_less_that_with_no_outer_waters_kJ_per_mol": -32.0}]}, {"species": "[Zr(HPO₄)(OH)₂(H₂O)₃]", "spin": "singlet", "coordination_number": 7, "shape": "pentagonal bipyramidal", "opposite_each_other": ["H₂O and OH", "H₂O and phosphoryl O of HPO₄"], "bonds_to_the_centre": [{"donor": "phosphoryl O of HPO₄", "B3LYP-D4_lengths_Å": [2.197, 2.201], "ωB97M-V_bond_orders": [0.49, 0.48]}, {"donor": "OH", "B3LYP-D4_lengths_Å": [1.987, 2.026], "ωB97M-V_bond_orders": [0.9, 0.82]}, {"donor": "H₂O", "B3LYP-D4_lengths_Å": [2.315, 2.328, 2.336], "ωB97M-V_bond_orders": [0.29, 0.32, 0.3]}], "ωB97M-V_charges_e": {"Zr": 1.72, "HPO₄": -1.35, "H₂O, on average": 0.18, "OH, on average": -0.46}, "the_ligands'_movable_protons_are_on": {"phosphoryl O": 1}, "most_positive_proton": {"on": "O", "ωB97M-V_charge_e": 0.443, "B3LYP-D4_bond_length_Å": 0.971}, "ωB97M-V_levels_eV": {"highest filled": -10.446, "lowest empty": 0.505}, "ωB97M-V_dipole_D": 25.73, "ωB97M-V_SMD_solvation_energy_kJ_per_mol": -328.6, "CCSD_T1_diagnostic": 0.0161, "B3LYP-D4_zero_point_energy_kJ_per_mol": 331.2, "symmetry_number": 0.5, "searched": {"relaxations by the learned potential": 660, "constitutions ranked by DFT": 89, "forms that DFT began to relax": 17}, "other_forms": [{"form": "[Zr(H₂PO₄)(OH)₃(H₂O)₂]", "spin": "singlet", "shape": "octahedral", "donors": {"phosphoryl O of H₂PO₄": 1, "H₂O": 2, "OH": 3}, "the_ligands'_movable_protons_are_on": {"phosphoryl O": 2}, "free_energy_above_it_with_no_outer_waters_kJ_per_mol": {"ωB97M-V": 0.2, "PBE0-D3(BJ)": -6.2, "r²SCAN-D4": -2.3, "LC-ωPBE-D3(BJ)": -2.2}}, {"form": "[Zr(HPO₄)(OH)₂(H₂O)₃]", "spin": "singlet", "shape": "octahedral", "donors": {"phosphoryl O of HPO₄": 1, "H₂O": 3, "OH": 2}, "the_ligands'_movable_protons_are_on": {"phosphoryl O": 1}, "free_energy_above_it_with_no_outer_waters_kJ_per_mol": {"ωB97M-V": 9.8, "PBE0-D3(BJ)": 1.9, "r²SCAN-D4": 5.2, "LC-ωPBE-D3(BJ)": 6.3}}], "B3LYP-D4_harmonic_wavenumbers_cm⁻¹": "39i 40 63 66 106 116 118 140 151 158 166 176 206 221 244 251 262 278 282 294 304 327 340 374 392 394 426 436 489 515 524 537 554 572 590 626 731 826 955 962 1028 1209 1566 1570 1658 3738 3740 3745 3750 3818 3818 3821 3826 3826", "B3LYP-D4_atoms_Å": "Zr 0.000 0.000 0.000; O -1.194 -1.610 0.900; P -2.567 -1.245 0.267; O -2.133 0.009 -0.544; O -2.961 -2.406 -0.780; O -3.728 -1.100 1.182; O 2.038 0.897 -0.677; O -0.145 1.309 1.487; O 1.459 -1.197 0.737; O 0.133 -1.166 -1.996; O -0.419 1.777 -1.459; H 2.219 1.223 -1.574; H -0.681 2.114 1.503; H 0.108 1.962 -2.252; H 1.184 -2.010 1.185; H -0.341 -0.843 -2.779; H -2.270 -2.586 -1.441; H -1.344 1.733 -1.753; H 2.760 0.284 -0.459; H 0.995 -1.487 -2.307", "forms_compared_with_outer_waters": {"about": "Each is from its own search, and as DFT left it. Their free energies are by ωB97M-V and the learned potential's vibrations, and are unsure by about 10 kJ/mol. ", "forms": [{"form": "[Zr(HPO₄)(OH)₂(H₂O)₃]", "spin": "singlet", "shape": "pentagonal bipyramidal", "donors": {"phosphoryl O of HPO₄": 2, "H₂O": 3, "OH": 2}, "the_ligands'_movable_protons_are_on": {"phosphoryl O": 1}, "free_energy_kJ_per_mol": 0}, {"form": "[Zr(HPO₄)(OH)₂(H₂O)₄]", "spin": "singlet", "shape": "dodecahedral", "donors": {"phosphoryl O of HPO₄": 2, "H₂O": 4, "OH": 2}, "the_ligands'_movable_protons_are_on": {"phosphoryl O": 1}, "free_energy_kJ_per_mol": 32}, {"form": "[Zr(H₂PO₄)(OH)₃(H₂O)₂]", "spin": "singlet", "shape": "octahedral", "donors": {"phosphoryl O of H₂PO₄": 1, "H₂O": 2, "OH": 3}, "the_ligands'_movable_protons_are_on": {"phosphoryl O": 2}, "free_energy_kJ_per_mol": 36}]}, "its_clusters_with_outer_waters": [{"hydrogen_bonds_given_to_the_outer_waters": 7, "hydrogen_bonds_taken_from_them": 8, "ωB97M-V_charge_on_them_e": 0.09, "B3LYP-D4_bonds_to_the_centre_Å": {"phosphoryl O of HPO₄": [2.193, 2.215], "OH": [2.042, 2.046], "H₂O": [2.259, 2.273, 2.327]}, "ωB97M-V_chemical_potential_less_that_with_no_outer_waters_kJ_per_mol": -40.9}], "the_first_cluster's_B3LYP-D4_atoms_Å": "Zr 0.000 0.000 0.000; O -1.276 -1.388 1.163; P -2.571 -1.249 0.322; O -2.021 -0.306 -0.795; O -2.963 -2.644 -0.312; O -3.776 -0.722 1.043; O 1.951 1.083 -0.354; O -0.396 1.545 1.276; O 1.363 -1.085 1.073; O 0.623 -1.328 -1.736; O -0.386 1.520 -1.720; H 1.956 2.023 -0.640; H 0.248 1.738 1.974; H 0.227 2.292 -1.727; H 0.978 -1.872 1.487; H 0.415 -0.969 -2.640; H -2.219 -3.068 -0.850; H -1.306 1.920 -1.661; H 2.852 0.688 -0.488; H 1.573 -1.660 -1.768; O -2.738 2.767 -1.574; H -3.415 2.336 -0.995; H -3.093 2.651 -2.488; O -2.855 -0.492 -3.419; H -2.633 -0.427 -2.461; H -1.975 -0.467 -3.844; O 1.294 3.605 -1.172; H 0.538 3.979 -0.649; H 1.596 4.298 -1.778; O -0.129 -0.044 -3.967; H 0.486 0.207 -4.672; H -0.186 0.725 -3.355; O 3.876 -0.859 1.957; H 4.174 -1.746 2.209; H 2.922 -0.969 1.678; O -3.741 2.032 -4.027; H -3.242 2.329 -4.803; H -3.443 1.099 -3.870; O 3.102 -2.209 -1.818; H 3.661 -1.479 -1.457; H 3.413 -2.350 -2.725; O -0.966 4.046 0.275; H -0.797 3.165 0.692; H -1.635 3.838 -0.408; O 4.333 -0.121 -0.566; H 4.377 -0.396 0.391; H 5.150 0.360 -0.765; O -2.774 1.360 2.743; H -1.935 1.463 2.240; H -3.225 0.634 2.266; O -0.985 -3.613 -1.732; H -0.361 -2.850 -1.727; H -0.514 -4.329 -1.278; O -4.732 1.610 -0.058; H -5.449 1.383 -0.668; H -4.435 0.748 0.322"}], "run_times": ["a search by a learned potential (OrbMol-v2, with a cheap continuum), with single points by B3LYP-D4 in C-PCM water in PySCF, 3 runs (3 to 21 atoms): 18 to 189 s each on 8 vCPUs (AMD EPYC).", "relaxation of the likeliest forms by B3LYP-D4 in C-PCM water, in PySCF, 4 runs (18 to 23 atoms): 296 to 860 s each on 8 vCPUs (AMD EPYC, Intel Xeon).", "a search by a learned potential (OrbMol-v2, with a cheap continuum), with single points and forces by B3LYP-D4 in C-PCM water in PySCF (21 atoms): 198 s on 8 vCPUs (Intel Xeon).", "relaxation of the likeliest forms by B3LYP-D4 in C-PCM water, in PySCF, 2 runs (3 to 8 atoms): 17 to 136 s each on 4 vCPUs (AMD EPYC).", "vibrations by B3LYP-D4 in C-PCM water, in PySCF, 3 runs (3 to 12 atoms): 5 to 289 s each on 4 vCPUs (AMD EPYC).", "def2-TZVPD single points in PySCF, in four functionals in SMD water, and in ωB97M-V also in C-PCM and a vacuum, 19 runs (3 to 23 atoms): 11 to 1,017 s each on 4 vCPUs (AMD EPYC, Intel Xeon).", "vibrations by B3LYP-D4 in C-PCM water, in PySCF, 5 runs (15 to 20 atoms): 212 to 641 s each on 16 vCPUs (AMD EPYC, Intel Xeon).", "a search for forms with more bound waters by a learned potential (OrbMol-v2, with a cheap continuum), with single points by B3LYP-D4 in C-PCM water in PySCF, 2 runs (21 to 23 atoms): 61 to 81 s each on 8 vCPUs (AMD EPYC, Intel Xeon).", "a search of outer waters by a learned potential (OrbMol-v2, with a cheap continuum), 9 runs (44 to 59 atoms): 545 to 1,292 s each on 32 vCPUs (AMD EPYC, Intel Xeon).", "relaxation with outer waters by B3LYP-D4 in C-PCM water, in PySCF, 13 runs (44 to 56 atoms): 554 to 1,930 s each on 16 vCPUs (AMD EPYC, Intel Xeon).", "a search of outer waters by a learned potential (OrbMol-v2, with a cheap continuum), with a closed-shell stand-in for the centre, 6 runs (51 to 59 atoms): 748 to 1,720 s each on 32 vCPUs (AMD EPYC, Intel Xeon).", "vibrations with outer waters by B3LYP-D4 in C-PCM water, in PySCF, 12 runs (44 to 56 atoms): 1,407 to 2,175 s each on 32 vCPUs (AMD EPYC, Intel Xeon).", "def2-TZVPD single points in PySCF, in three functionals in SMD water, 6 runs (44 to 51 atoms): 518 to 1,027 s each on 16 vCPUs (AMD EPYC, Intel Xeon).", "a search by a learned potential (OrbMol-v2, with a cheap continuum), with single points by B3LYP-D4 in C-PCM water in PySCF (26 atoms): 290 s on 16 vCPUs (Intel Xeon).", "a search by a learned potential (OrbMol-v2, with a cheap continuum), with single points and forces by B3LYP-D4 in C-PCM water in PySCF, 2 runs (26 atoms): 403 to 638 s each on 16 vCPUs (AMD EPYC, Intel Xeon).", "def2-TZVPD single points in PySCF, in three functionals in SMD water, 3 runs (56 to 59 atoms): 906 to 1,139 s each on 32 vCPUs (AMD EPYC, Intel Xeon).", "relaxation with outer waters by B3LYP-D4 in C-PCM water, in PySCF, 2 runs (59 atoms): 1,118 to 1,438 s each on 32 vCPUs (AMD EPYC)."]}